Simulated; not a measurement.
{"conductor": "Rh (fcc)", "space_group": "Fm-3m (225)", "shape": "a free-standing (111) film", "atoms_in_the_bare_cut's_repeat": "Rh5", "cover_on_the_upper_face": "Cl", "nominal_thickness_nm_at_r²SCAN's_lattice": 1.1, "series": ["The (111) films of Rh (fcc), with Cl on the upper face", "Covers on the 1.10 nm (111) film of Rh (fcc)"], "about": "The ballistic conductance counts the channels that are open along the current, with the atoms at rest. It's the most that this perfect periodic structure could pass, with ideal contacts, and isn't a resistivity: a real line conducts far less once it's longer than a mean free path, and roughness can scatter its surface's states most.", "method": "Plane-wave PAW DFT in VASP, in r²SCAN, PBEsol and RPBE, at 450 eV, with the datasets Cl and Rh_pv, about 13 Å of vacuum and no dipole correction. The structure is r²SCAN's, and in PBEsol and RPBE it's scaled evenly to that method's own bulk volume, without being relaxed again. The self-consistent run, which gives the work function, has a Gaussian smearing of 0.06 eV, and k-points that span 60 Å or more. In its fixed potential we took the bands and their slopes at 1530 k-points in r²SCAN, on a mesh that is 3 times as fine near the Fermi level. Our own script then continued each level linearly across its cell of that mesh, found the chemical potential at 300 K, and averaged the number of open channels over the electrons' energies. The bulk's values are calculated likewise, along the same direction. The nominal thickness is that of a layer that holds the conductor's atoms at the bulk's mean volume for an atom. The adsorption energy is over the bare film and half of a molecule of Cl2, at 0 K and with no zero-point energy, so a negative one binds. 1 fΩ m² is 10⁻¹⁵ Ω m², and one quantum is 77.5 µS.", "structure_found_by": "It's a flat cut through the crystal. It keeps r²SCAN's bulk lattice along its plane, in the shortest repeat. PBEsol relaxed all its atoms, both as cut and from a shaken start with no symmetry. The shaken one ended no lower, to within 4 meV, so r²SCAN then relaxed the other. Longer repeats and other packings weren't searched, so it needn't be the lowest form, and a real film might reconstruct or break up. One Cl atom in each 2 of those repeats was then set on the upper face at 6 places in turn, and the whole film was shaken and relaxed in PBEsol. Those ended up to 0.19 eV apart, and r²SCAN relaxed the lowest, in any symmetry that it nearly had and that cost it no energy. It did the same for the next that was over 0.02 eV higher, and this is the lower of the two. Other coverages, other orders and starts beneath the face weren't tried. The cover has one atom in every 2 repeats of the bare film, or 8.0 per nm². It's perfectly ordered, so it changes the bands but scatters nothing. Its atoms lie 2.7 Å apart, in rows that are 4.7 Å apart and run at 60° to [10-1] and 30° to [1-21]. r²SCAN's relaxation has 0.1 eV of smearing, and k-points that span 40 Å or more. With those it also tried a start with parallel moments and one with mixed signs. No moment of 0.1 μB stayed that lowers the cell by 3 meV, so the final runs start with no spin. r²SCAN was also searched again with its final run's settings, from parallel and mixed moments, and the lowest settled state is taken if it's over 3 meV lower, in that method alone and with no further relaxation. Another magnetic order may be lower still. The bare film, with which it's compared, is magnetic.", "tests": "Our sums gave free electrons' exact conductance within 1% in one, two and three dimensions, but they can miscount at a node or a small gap, usually upwards, unless the mesh there is very fine. Several metals' bulk conductances are within about 1% of those that a second code, our DFT code, gave by another method, and CoSi's and CuAl2's within 3%. A finer mesh moved most tested bulks' by at most about 1%. In seven films, of Cu, Ru, Mo, NiAl, MoP, CoSi and NbAs, a cutoff of 600 eV, 5 Å more vacuum, denser k-points or a finer mesh for the bands moved r²SCAN's conductance by at most 1.1%, its excess energy by 0.4% and its work function by 0.03 eV (0.7%). ", "lab_check": "The conductance hasn't been checked against measurements. The work functions missed our check, on 24 clean faces of ten elements, in films of 1.5 nm or more, against Derry, Kern and Worth's recommended values (as arXiv:1902.07811 quotes them). On average r²SCAN's were 0.28 eV (5.9%) off, PBEsol's 0.20 eV (4.2%) and RPBE's 0.41 eV (8.7%), mostly too low, where our mark was 5%. Their changes between faces were 38 to 43% off, against a mark of 35%, though about 89% had the right sign.", "doubts": ["Some of these results are doubtful; see the notes after them."], "results": {"r²SCAN": {"ballistic_conductance_along": {"[10-1]": {"in_quanta_of_2e2_over_h_per_nm_of_width": 20.7, "per_area_of_the_cross_section_per_fOhm_m2": 1.46, "the_bulk's_per_fOhm_m2": 2.31, "over_the_bulk's": 0.632, "over_the_bare_film's": 0.802, "quanta_with_the_chemical_potential_shifted_by_eV": {"-0.2": 22.8, "-0.1": 22.0, "+0.1": 20.5, "+0.2": 20.2}, "percent_in_the_up_spin": 49, "conductivity_over_the_bulk's_if_all_states_had_one_lifetime": 0.431}, "[1-21]": {"in_quanta_of_2e2_over_h_per_nm_of_width": 21.5, "per_area_of_the_cross_section_per_fOhm_m2": 1.52, "the_bulk's_per_fOhm_m2": 2.31, "over_the_bulk's": 0.657, "over_the_bare_film's": 0.851, "quanta_with_the_chemical_potential_shifted_by_eV": {"-0.2": 23.4, "-0.1": 22.4, "+0.1": 21.4, "+0.2": 21.3}, "percent_in_the_up_spin": 49, "conductivity_over_the_bulk's_if_all_states_had_one_lifetime": 0.478}}, "density_of_states_at_the_chemical_potential_per_eV_and_atom_of_the_conductor": 1.29, "the_bulk's_density_of_states": 1.23, "mean_of_the_two_faces'_work_functions_eV": 5.13, "adsorption_energy_eV_per_atom": -1.34, "moments_in_the_atoms'_spheres_muB": {"least": -0.05, "most": 0.32, "sum": 0.77}, "another_state_of_the_spins": {"from": "the relaxation's own state, so the values above are from larger starting moments", "the_cell's_energy_over_the_state_above_eV": 0.005, "moments_muB": "none", "conductance_per_area_per_fOhm_m2": {"[10-1]": 1.48, "[1-21]": 1.54}}}, "PBEsol": {"lengths_scaled_by": 0.9935, "ballistic_conductance_along": {"[10-1]": {"in_quanta_of_2e2_over_h_per_nm_of_width": 21.4, "per_area_of_the_cross_section_per_fOhm_m2": 1.52, "the_bulk's_per_fOhm_m2": 2.33, "over_the_bulk's": 0.654, "over_the_bare_film's": 0.777, "quanta_with_the_chemical_potential_shifted_by_eV": {"-0.2": 23.0, "-0.1": 21.8, "+0.1": 21.1, "+0.2": 21.2}, "conductivity_over_the_bulk's_if_all_states_had_one_lifetime": 0.43}, "[1-21]": {"in_quanta_of_2e2_over_h_per_nm_of_width": 22.0, "per_area_of_the_cross_section_per_fOhm_m2": 1.56, "the_bulk's_per_fOhm_m2": 2.32, "over_the_bulk's": 0.674, "over_the_bare_film's": 0.823, "quanta_with_the_chemical_potential_shifted_by_eV": {"-0.2": 23.6, "-0.1": 22.2, "+0.1": 21.8, "+0.2": 22.1}, "conductivity_over_the_bulk's_if_all_states_had_one_lifetime": 0.486}}, "density_of_states_at_the_chemical_potential_per_eV_and_atom_of_the_conductor": 1.49, "the_bulk's_density_of_states": 1.24, "mean_of_the_two_faces'_work_functions_eV": 5.11, "adsorption_energy_eV_per_atom": -1.4}, "RPBE": {"lengths_scaled_by": 1.0128, "ballistic_conductance_along": {"[10-1]": {"in_quanta_of_2e2_over_h_per_nm_of_width": 21.0, "per_area_of_the_cross_section_per_fOhm_m2": 1.46, "the_bulk's_per_fOhm_m2": 2.26, "over_the_bulk's": 0.646, "over_the_bare_film's": 0.781, "quanta_with_the_chemical_potential_shifted_by_eV": {"-0.2": 22.8, "-0.1": 21.9, "+0.1": 20.6, "+0.2": 20.5}, "conductivity_over_the_bulk's_if_all_states_had_one_lifetime": 0.425}, "[1-21]": {"in_quanta_of_2e2_over_h_per_nm_of_width": 21.6, "per_area_of_the_cross_section_per_fOhm_m2": 1.51, "the_bulk's_per_fOhm_m2": 2.26, "over_the_bulk's": 0.668, "over_the_bare_film's": 0.828, "quanta_with_the_chemical_potential_shifted_by_eV": {"-0.2": 23.6, "-0.1": 22.2, "+0.1": 21.4, "+0.2": 21.5}, "conductivity_over_the_bulk's_if_all_states_had_one_lifetime": 0.477}}, "density_of_states_at_the_chemical_potential_per_eV_and_atom_of_the_conductor": 1.64, "the_bulk's_density_of_states": 1.38, "mean_of_the_two_faces'_work_functions_eV": 4.98, "adsorption_energy_eV_per_atom": -0.87}}, "agreement_on_the_conductance_per_area": {"[10-1]": {"range_across_methods_as_percent_of_their_mean": 4, "it_is": "below the bulk's in every method"}, "[1-21]": {"range_across_methods_as_percent_of_their_mean": 4, "it_is": "below the bulk's in every method"}}, "inside_the_film": {"about": "In r²SCAN. The shares of the conductance along [10-1] weigh each state by its projections on the atoms' spheres, which favour d orbitals.", "layers": 5, "spacings_of_the_top_layers_in_the_bulk_and_here_A": [[2.197, 2.166], [2.197, 2.211], [2.197, 2.18]], "the_cover": {"atoms_per_nm2": 8.0, "height_over_the_conductor's_highest_atom_A": 1.88, "bonds_within_1.25_times_its_shortest_A": {"Rh": [2.38, 2.52, 2.52]}, "percent_of_the_conductance": 1.6}, "percent_of_the_conductance_by_layer_from_the_top": [["Rh2", 18.9], ["Rh2", 19.7], ["Rh2", 17.3], ["Rh2", 20.1], ["Rh2", 22.3]]}, "structure_in_r²SCAN": {"repeat_A": [[4.0353, 2.3298, 0.0], [-1.3451, 2.3298, 0.0]], "currents'_directions": {"[10-1]": [1.0, 0.0, 0.0], "[1-21]": [0.0, -1.0, 0.0]}, "atoms_A": [["Rh", 1.331, 0.768, 7.527], ["Rh", -0.002, -0.001, 9.669], ["Rh", 2.701, 1.559, 11.852], ["Rh", 1.336, 0.771, 14.115], ["Rh", 0.004, 0.002, 16.219], ["Rh", 2.688, 3.105, 7.518], ["Rh", 1.34, 2.327, 9.686], ["Rh", 4.037, 3.883, 11.863], ["Rh", 2.68, 3.1, 14.022], ["Rh", 1.294, 2.3, 16.249], ["Cl", 2.82, 1.627, 18.133]]}, "notes_on_the_results": {"doubts": ["It has moments in r²SCAN, unlike the bulk in these runs. r²SCAN tends to overestimate a metal's moments, so they may be too large or spurious.", "Only r²SCAN's values are of a state with spin, as the other methods' final runs have none, which is part of their spread.", "In r²SCAN its moments gain under 5 meV, and weren't checked on denser k-points, so the state with no spin may be as low.", "Cl atoms this close in their rows probably repel one another, so they bind more weakly than in a sparser cover, and their overlap may be much of the change in conductance.", "In r²SCAN two starts ended in different states of the spins. ", "Of the bare film. The methods differ by over half on the largest moment, which is part of their spread."]}, "run_times": ["r²SCAN relaxation of a bulk crystal, in VASP, 2 runs (1 atoms): 15 to 30 s each on 16 vCPUs (AMD EPYC).", "r²SCAN bands of a bulk crystal, in VASP (1 atoms): 231 s on 16 vCPUs (Intel Xeon).", "PBEsol relaxation of a bulk crystal, in VASP, 2 runs (1 atoms): 5 to 12 s each on 16 vCPUs (AMD EPYC).", "PBEsol bands of a bulk crystal, in VASP (1 atoms): 99 s on 16 vCPUs (AMD EPYC).", "RPBE relaxation of a bulk crystal, in VASP, 2 runs (1 atoms): 14 to 16 s each on 16 vCPUs (AMD EPYC).", "RPBE bands of a bulk crystal, in VASP (1 atoms): 103 s on 16 vCPUs (AMD EPYC).", "PBEsol relaxation of a film, in VASP, 10 runs (5 to 11 atoms): 64 to 1,315 s each on 16 vCPUs (AMD EPYC, Intel Xeon).", "r²SCAN relaxation of a film, in VASP, 5 runs (5 to 11 atoms): 184 to 1,224 s each on 16 vCPUs (AMD EPYC, Intel Xeon).", "r²SCAN single point of a film, in VASP, 15 runs (5 to 11 atoms): 216 to 3,763 s each on 16 vCPUs (AMD EPYC, Intel Xeon).", "r²SCAN bands of a film, in VASP, 3 runs (5 to 11 atoms): 2,163 to 19,498 s each on 16 vCPUs (AMD EPYC, Intel Xeon).", "r²SCAN single point of a bulk crystal, in VASP (1 atoms): 71 s on 16 vCPUs (Intel Xeon).", "PBEsol bands of a film, in VASP, 2 runs (5 to 11 atoms): 829 to 3,157 s each on 16 vCPUs (AMD EPYC).", "PBEsol single point of a film, in VASP, 3 runs (5 atoms): 73 to 418 s each on 16 vCPUs (AMD EPYC, Intel Xeon).", "PBEsol single point of a bulk crystal, in VASP (1 atoms): 22 s on 16 vCPUs (AMD EPYC).", "RPBE bands of a film, in VASP, 2 runs (5 to 11 atoms): 1,376 to 3,763 s each on 16 vCPUs (AMD EPYC).", "RPBE single point of a film, in VASP, 3 runs (5 atoms): 94 to 397 s each on 16 vCPUs (AMD EPYC).", "RPBE single point of a bulk crystal, in VASP (1 atoms): 17 s on 16 vCPUs (AMD EPYC).", "r²SCAN relaxation of a molecule, in VASP, 2 runs (2 atoms): 20 to 36 s each on 16 vCPUs (Intel Xeon).", "r²SCAN single point of a molecule, in VASP (2 atoms): 18 s on 16 vCPUs (AMD EPYC).", "PBEsol relaxation of a molecule, in VASP, 2 runs (2 atoms): 10 to 11 s each on 16 vCPUs (Intel Xeon).", "PBEsol single point of a molecule, in VASP (2 atoms): 6 s on 16 vCPUs (Intel Xeon).", "RPBE relaxation of a molecule, in VASP, 2 runs (2 atoms): 8 to 14 s each on 16 vCPUs (AMD EPYC).", "RPBE single point of a molecule, in VASP (2 atoms): 9 s on 16 vCPUs (AMD EPYC)."]}